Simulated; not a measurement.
{"formula": "SrSO4", "space_group": "Pnma", "property": "point defect", "of": {"defect": "Na on Sr's site"}, "method": {"name": "HSE06 supercell at one k-point, with the atoms held where r²SCAN left them after a search in PBEsol, and corrected for its size", "program": "VASP 6.6.1, with our DFT code for the band gap and the permittivities, and pydefect 0.10.1 for the correction"}, "notes": ["Charges from +1 to −1 were calculated, in a supercell of 96 atoms whose images lie 10.8 Å apart. There, at one mean-value k-point, away from Γ, VASP relaxed eight defect structures with PBEsol, and then, with r²SCAN, the best at each charge that the defect held. A relaxation stops, often at its first step in the second functional, once it is predicted to gain under 4 meV more in the first or 8 meV in the second, and that gain is counted. One that runs out of steps may have up to 50 meV left. The size correction (after Kumagai and Oba) uses a static permittivity of 8 to 38 by axis.", "Only the nearest neighbours are listed, so longer bonds may be left out.", "The remaining notes are on the crystal's structure and ground state.", "The gap in r²SCAN is typically 20 to 30% too narrow, by our tests."], "caution": "Some of these results are doubtful; see the notes after them.", "structure": {"cell": {"a": 8.361, "b": 5.353, "c": 6.883}, "sites": [["Sr", "4c", 0.1838, 0.25, 0.1572], ["S", "4c", 0.0629, 0.25, 0.6842], ["O", "4c", 0.1952, 0.25, 0.542], ["O", "4c", 0.4057, 0.25, 0.9095], ["O", "8d", 0.0781, 0.0249, 0.8104]], "relaxed_in": "r²SCAN", "starting_structure": "a measured one from the Crystallography Open Database"}, "values": {"host_band_gap_eV": 8.09, "stable_charges": [0, -1], "transition_levels": [{"charges": "0/-1", "above_valence_band_eV": null, "below_conduction_band_eV": null}]}, "ground_state": {"method": "r²SCAN", "program": "our DFT code", "energy_above_hull_meV_per_atom": 0, "magnetic_order": "none"}, "notes_on_the_results": {"notes": ["VASP then ran HSE06 on two of the defect's structures and on the perfect cell, with the atoms held. Those are the states that were stable in r²SCAN or might become so, and the hybrid hasn't tested any other charge. The valence-band top is the perfect cell's highest level, moved by r²SCAN's step from its k-point to the true top, and the gap of 8.1 eV is HSE06's by our DFT code.", "A carrier is widely spread in the hybrid. In so small a cell its exchange with itself and the size correction then make its level too deep, so that isn't settled. In our tests such acceptors came out 0.15 to 0.35 eV deeper than measured.", "As the Fermi level rises through the gap, the defect's charge goes from 0 to −1. (0/−1) isn't settled, and came out 0.28 eV above the valence-band top and 7.81 eV below the conduction-band bottom. No positive state was found to be stable in the gap.", "Counting from the valence-band top, the study from r²SCAN's energies, in the same gap, has (0/−1) at 0.14 eV.", "At a charge of −1, it has 10 O at 2.50 to 3.09 Å, where Sr had 10 O at 2.52 to 2.97 Å. At a charge of 0, with one unpaired electron, it has 10 O at 2.52 to 3.09 Å, where Sr had 10 O at 2.52 to 2.97 Å.", "At a charge of 0 a carrier has a wide orbital, which in so small a cell gains up to 0.11 eV too much by exchange with itself, so it may be bound that much less.", "Not every starting structure settled in the search for a distortion that traps a hole at a charge of −1, so a lower state at a charge of 0 may have been missed.", "HSE06 often makes so wide a gap too narrow, by a few tenths of an eV or, in the widest, by over 2 eV, so levels may lie further from one edge or both than is given, and one just inside the true gap may be missed.", "Another form of this crystal is 2 meV per atom lower, so this one may be unstable to a distortion that this supercell can't hold."], "on_the_method": {"known_error": "Only two deep acceptors' levels were checked, which were 0.06 and 0.13 eV deeper than measured."}}, "run_times": {"this_property": ["Our DFT code, r²SCAN single point (24 atoms, 36 k-points): 10 s on 4 vCPUs (AMD EPYC).", "Our DFT code, HSE06 single point with band energies (24 atoms, 24 k-points, bands at 3 k-points): 70 s on 16 vCPUs (AMD EPYC).", "Our DFT code, r²SCAN single point with band energies (24 atoms, 90 k-points, bands at 4 k-points): 19 s on 4 vCPUs (AMD EPYC).", "Our DFT code, r²SCAN DFPT Γ-point phonons, permittivity and Born charges with their ground state (24 atoms, 36 k-points, further k-points of its own for the field's response): 47 s on 16 vCPUs (AMD EPYC).", "pydefect, finite-size charge corrections, 20 runs: 3 to 5 s each on 4 vCPUs (AMD EPYC), summing to 66 s.", "Its runs, timed or not, include those on the perfect crystal, and the semilocal search for the defect's structures."]}}